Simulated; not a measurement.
{"what": "the N 1s and O 1s XPS lines at a defect", "defect": "La in place of Ta", "place": "0.8 Å from the electrode's outer plane at interface 1", "stack": "amorphous Al₂O₃ between TaN(001) electrodes with 4.8 more O per nm²", "series": ["XPS lines: The electrode's outermost Ta site at interface 1, in a stack of amorphous Al₂O₃ between TaN(001) electrodes with 4.8 more O per nm², by what takes it"], "model": "The clean cell has 327 atoms and an area of 126 Å², with sides of 11.2 and 11.2 Å. It repeats the electrode and the oxide with no vacuum, so it's a shorted capacitor with two interfaces, whose outer planes of metal are 19.5 Å apart. The electrode is 5 atomic planes of stoichiometric rock-salt TaN(001). It has r²SCAN's lattice. The oxide has 6 O atoms beyond its formula for each interface. So thin a glass lies partly in layers along the electrodes. In r²SCAN this glass's bands lie about 0.4 eV higher in its middle than near its faces, which a charged defect feels. The learned potential PET-MAD melted the oxide and cooled it over 19 ps to its bulk's density, with springs that kept the electrode whole and the layers from mixing. r²SCAN took the lowest of 3 such stacks, tried 28 local disturbances on it (none of the last round lowered it by over 0.06 eV), and relaxed its atoms and period. It is one model, and a real interface has many structures. A barrier comes from a straight line through the oxide's inner potentials, extended towards the metal, though in a glass they can bend. ", "method": "XPS binding energies by ΔSCF in VASP 6.6.1, with plane waves to 420 eV and PAW potentials, in the meta-GGA r²SCAN, the meta-GGA LAK and the GGA PBEsol, each self-consistent. A binding energy is the total energy with one core electron taken from one atom, less the ground state's, with the atoms held. The valence electrons relax about the hole. The hole is spherical and has no spin, and the other core electrons are frozen, so there are no multiplets, spin–orbit splittings, satellites or widths. The structures were relaxed beforehand in our DFT code's r²SCAN. The runs have the one k-point (¼, ¼, 0), 0.2 eV of Gaussian smearing and no spin. The electron goes to the Fermi level, so the cell stays neutral. The hole's periodic images are removed by this study's own model of a Gaussian charge between grounded plates, with the oxide's calculated optical permittivity. The metal's electrons screen the hole, partly on its own atom, whose gain is counted in the bands within about 1 eV of the Fermi level. Holes are made only in the metal and within about 5.5 Å of it, since in so small a cell a further one and its images can pull the oxide's conduction band down to the Fermi level. The defect has the lowest form that a search found near its site, from starts that were built by rule or proposed by learned potentials. It's named as it was built, and its bonds show what it became. Only a few of the added and near atoms have a hole. Most near ones were picked for a bond to an added atom or for the largest change of their potential in our DFT code, so they aren't typical. The Fermi level sets its charge. Its own images are removed by that model too, with the static permittivity and a charge that is fitted to the far atoms' levels. The PAW files are Al_GW, La, N, O and Ta_sv_GW. Where mixing didn't settle, a run went on by direct minimisation, and any error from FEXCP is that first try's.", "known_errors": "Against measurements, this study's HSE06 values (r²SCAN's at metals) were off on average by 0.32 eV (28.4%) in 55 shifts of atoms at interfaces or defects (with the right sign in 50 of the 51 of 0.3 eV or more), 0.33 eV (12.1%) in 16 shifts between layers (with the right sign in 16 of the 16 of 0.3 eV or more) and 0.42 eV (42% of a typical shift of 1 eV) in 38 lines counted from another element's or from a metal's Fermi level. Our marks are 25% with nine right signs in ten for each of the first two groups, and 0.5 eV for the third. By those, the first misses. Without GeO₂'s values, whose miss led us to change Ge's PAW file, the first group was 0.29 eV (26.6%) off, and the first misses. 49 more measured values have no calculated one. A measured peak's assignment to a bonding is itself often inferred, and some were measured on another shell, as Ga's and Ge's 3d. Of the shifts in the first two groups, O's 12 were 0.50 eV (32.1%) off. As a test of the frozen core, HSE06's shifts between gas molecules were set against all-electron ΔSCF in PySCF: N 1s was, on average over 5 shifts, 0.07 eV (2%) off; O 1s was, on average over 15 shifts, 0.02 eV (1%) off. The oxide's binding energies include this model's interface dipole, and are probably too high: against 18 measurements, such stacks' barriers for electrons in our DFT code's HSE06 were 0.8 eV off on average (25%) with oxidised interfaces and 1.3 eV (42%) with stoichiometric ones, mostly too low. In r²SCAN, in two stacks on Ru, a 4 × 4 mesh of k-points lowered the metal's line by 0.12 to 0.13 eV, which can be most of a metal atom's shift, and six of the oxide's by up to 0.06 eV (6% of a shift of 1 eV). In four stacks, twice the area moved eight of the oxide's lines by −0.07 to +0.12 eV. It raised most those whose hole draws part of an electron into the oxide, as happens where the barrier is low. ", "notes": ["With the defect, O235 lies 1.3 Å from its own site in the clean stack; 6 bonds beyond the defect's own atoms have formed or broken, so the changes include a rearrangement of the stack.", "In r²SCAN this glass's bands lie about 0.4 eV higher in its middle than near its faces, which a charged defect feels. ", "No hole was made on La, as in tests that pulled its empty 4f shell under the filled levels, and didn't converge."], "conventions": "A shift is positive where the binding energy is higher, and counts from a layer's mean line in the clean stack: N 1s from that of the electrode and O 1s from that of the amorphous Al₂O₃. A mean line is that of the layer's regular inner atoms, with their mean initial state and the mean screening of up to three of them. In the oxide they are those 3 to 5.5 Å from the metal, which screens them more than it would a thick film, and so unevenly that this zero is uncertain by a few tenths of an eV. A shift's initial-state part is that of the core's Kohn–Sham level in the ground state, and its final-state part is the rest, which comes from how the hole is screened. Each binding energy is calculated as a difference from the same line in a gas, and put on an absolute scale by the measured N 1s at 405.56 eV in NH₃ (as given in Huang, J. Chem. Theory Comput., 20, 7990, 2024) and O 1s at 539.9 eV in H₂O (as given in Huang, J. Chem. Theory Comput., 20, 7990, 2024). A shift uses no measured value. Bader charges are our DFT code's, in r²SCAN, without the hole. Atoms keep their numbers in the clean stack. A depth counts from the plane that divides two layers, which an interface's own atoms can lie on either side of. Added atoms follow the last. A change is an atom's binding energy with the defect, less its own in the clean stack. Places in Å count from the defect's centre, with z across the layers.", "mean_lines_of_the_clean_stack": [{"line": "N 1s", "layer": "electrode", "inner_atoms": 13, "of_which_a_hole_counts_in_the_mean": 1, "shift_eV": "the zero", "N 1s binding energy from the Fermi level, eV": {"r²SCAN": 398.15, "LAK": 398.1, "PBEsol": 398.43}, "standard_deviation_of_their_initial_state_shifts_in_PBEsol_eV": 0.1}, {"line": "O 1s", "layer": "amorphous Al₂O₃", "inner_atoms": 34, "of_which_a_hole_counts_in_the_mean": 3, "shift_eV": "the zero", "O 1s binding energy from the Fermi level, eV": {"r²SCAN": 532.05, "LAK": 532.11, "PBEsol": 532.1}, "standard_deviation_of_their_initial_state_shifts_in_PBEsol_eV": 0.5, "part of the line that is screening by the other layers, in the continuum model, eV": -0.49}], "the_same_atoms_in_the_clean_stack": [{"atom": "N127", "place": "in the electrode's outer plane at interface 1", "bonds_angstrom": {"Ta128": 2.059, "Ta130": 2.065, "Ta104": 2.226, "Ta129": 2.264, "Ta119": 2.291}, "bader_charge": -1.75, "N 1s shift, eV": {"r²SCAN": -0.31, "LAK": -0.3, "PBEsol": -0.36}, "parts_of_PBEsol's_shift_eV": {"initial_state": -0.39, "final_state": 0.03}, "N 1s binding energy from the Fermi level, eV": {"r²SCAN": 397.84, "LAK": 397.8, "PBEsol": 398.07}}, {"atom": "O235", "place": "2.0 Å into the amorphous Al₂O₃ from the electrode's outer plane at interface 1", "bonds_angstrom": {"Al253": 1.777, "Al310": 1.792, "Ta130": 2.12}, "bond_angles_degrees": [114, 120, 126], "bader_charge": -1.62, "O 1s shift, eV": {"r²SCAN": -0.29, "LAK": -0.28, "PBEsol": -0.28}, "parts_of_PBEsol's_shift_eV": {"initial_state": 0.33, "final_state": -0.61}, "O 1s binding energy from the Fermi level, eV": {"r²SCAN": 531.75, "LAK": 531.83, "PBEsol": 531.82}, "its_gain_of_electrons_with_the_hole_in_r²SCAN": 0.0}, {"atom": "N115", "place": "in the electrode's outer plane at interface 1", "bonds_angstrom": {"Ta126": 2.175, "Ta119": 2.2, "Ta97": 2.202, "Ta130": 2.242, "Ta109": 2.301}, "bader_charge": -1.78, "N 1s shift, eV": {"r²SCAN": -0.58, "LAK": -0.58, "PBEsol": -0.61}, "parts_of_PBEsol's_shift_eV": {"initial_state": -0.59, "final_state": -0.02}, "N 1s binding energy from the Fermi level, eV": {"r²SCAN": 397.57, "LAK": 397.53, "PBEsol": 397.82}}], "with_the_defect": [{"place": "0.8 Å outside the electrode's outer plane at interface 1", "new_bonds_angstrom": {"N103–La328": 2.8, "N105–La328": 2.57, "N111–La328": 2.52, "N115–La328": 2.48, "N127–La328": 2.51, "O192–La328": 3.03, "O235–Al241": 1.72, "O235–La328": 2.36, "O237–Al285": 1.88, "Al253–O302": 1.82, "O293–La328": 2.57}, "broken_bonds_angstrom": {"O235–Al253": 3.13, "O237–Al241": 3.34, "Al251–O301": 2.84}, "atoms_with_a_hole": [{"atom": "N127", "which": "bonded to the added La", "place": "in the electrode's outer plane at interface 1", "bonds_angstrom": {"Ta128": 2.033, "Ta104": 2.149, "Ta129": 2.25, "Ta119": 2.375, "La328": 2.508}, "bader_charge": -1.73, "N 1s shift, eV": {"r²SCAN": -1.2, "LAK": -1.21, "PBEsol": -1.21}, "parts_of_PBEsol's_shift_eV": {"initial_state": -1.23, "final_state": 0.02}, "N 1s binding energy from the Fermi level, eV": {"r²SCAN": 396.95, "LAK": 396.89, "PBEsol": 397.21}, "change_eV": {"r²SCAN": -0.89, "LAK": -0.91, "PBEsol": -0.86}, "parts_of_PBEsol's_change_eV": {"initial_state": -0.84, "final_state": -0.02}}, {"atom": "O235", "which": "bonded to the added La", "place": "2.8 Å into the amorphous Al₂O₃ from the electrode's outer plane at interface 1", "bonds_angstrom": {"Al241": 1.717, "Al310": 1.74, "La328": 2.362}, "bond_angles_degrees": [110, 114, 135], "bader_charge": -1.64, "O 1s shift, eV": {"r²SCAN": -0.75, "LAK": -0.73, "PBEsol": -0.74}, "parts_of_PBEsol's_shift_eV": {"initial_state": -0.39, "final_state": -0.35}, "O 1s binding energy from the Fermi level, eV": {"r²SCAN": 531.3, "LAK": 531.38, "PBEsol": 531.36}, "its_gain_of_electrons_with_the_hole_in_r²SCAN": 0.0, "change_eV": {"r²SCAN": -0.45, "LAK": -0.45, "PBEsol": -0.46}, "parts_of_PBEsol's_change_eV": {"initial_state": -0.72, "final_state": 0.26}}, {"atom": "N115", "which": "bonded to the added La", "place": "in the electrode's outer plane at interface 1", "bonds_angstrom": {"Ta126": 2.058, "Ta97": 2.103, "Ta119": 2.234, "Ta109": 2.376, "La328": 2.48}, "bader_charge": -1.71, "N 1s shift, eV": {"r²SCAN": -1.18, "LAK": -1.18, "PBEsol": -1.19}, "parts_of_PBEsol's_shift_eV": {"initial_state": -1.23, "final_state": 0.04}, "N 1s binding energy from the Fermi level, eV": {"r²SCAN": 396.97, "LAK": 396.92, "PBEsol": 397.24}, "change_eV": {"r²SCAN": -0.6, "LAK": -0.61, "PBEsol": -0.58}, "parts_of_PBEsol's_change_eV": {"initial_state": -0.64, "final_state": 0.06}}], "near_atoms_angstrom": {"La328": [0.0, 0.0, 0.0], "O235": [-0.29, 1.23, 2.0], "N115": [0.47, -2.25, -0.93], "N127": [2.26, 0.5, -0.95], "N111": [-0.44, 2.29, -0.96], "O293": [-1.41, -1.9, 1.0], "N105": [-2.34, -0.37, -0.99], "N103": [-0.1, -0.03, -2.8], "O192": [2.35, -1.49, 1.21], "O238": [1.8, 2.45, 1.07], "Ta119": [2.64, -1.82, -0.6], "Ta109": [-1.88, -2.55, -0.81], "Ta129": [1.82, 2.7, -0.77], "Al310": [1.24, 1.8, 2.58], "Al253": [-1.22, -1.68, 2.68], "Ta123": [-2.75, 1.76, -0.99], "Al241": [-1.94, 1.52, 2.39]}, "PBEsol's initial-state changes of the near atoms' lines, with no hole, eV": {"O235 1s": -0.72, "N115 1s": -0.64, "N127 1s": -0.84, "N111 1s": -0.52, "O293 1s": -0.23, "N105 1s": -0.48, "N103 1s": -0.22, "O192 1s": 0.08, "O238 1s": -0.01, "Ta119 4f": 0.11, "Ta109 4f": -0.27, "Ta129 4f": 0.0, "Al310 2p": -0.55, "Al253 2p": 0.08, "Ta123 4f": -0.09, "Al241 2p": -0.29}}], "agreement_of_the_functionals_on_the_changes": {"margin": 0.1, "all methods": {"on_each_atom's_sign": {"agree": 3, "disagree": 0}, "on_each_pair's_order": {"agree": 3, "disagree": 0}}, "LAK against r²SCAN": {"on_each_atom's_sign": {"agree": 3, "disagree": 0}, "on_each_pair's_order": {"agree": 3, "disagree": 0}, "mean_difference": -0.01, "mean_absolute_difference_as_percent_of_the_mean_size": 1.5, "mean_absolute_difference_in_changes_between_atoms_as_percent_of_their_mean_size": 4.5}, "PBEsol against r²SCAN": {"on_each_atom's_sign": {"agree": 3, "disagree": 0}, "on_each_pair's_order": {"agree": 3, "disagree": 0}, "mean_difference": 0.0133, "mean_absolute_difference_as_percent_of_the_mean_size": 3.1, "mean_absolute_difference_in_changes_between_atoms_as_percent_of_their_mean_size": 9.1}}, "median minutes for one hole on 32 CPUs, with each functional starting from the last one's orbitals": {"PBEsol": 9.0, "r²SCAN": 6.3, "LAK": 6.0}, "run_times": ["single points of the ground state in VASP, in PBEsol, then r²SCAN, then LAK, 2 runs (327 atoms): 1,024 to 1,042 s each on 32 vCPUs (Intel Xeon).", "single points with a core hole in VASP, in PBEsol, then r²SCAN, then LAK, 10 runs (327 atoms): 841 to 3,188 s each on 32 vCPUs (AMD EPYC, Intel Xeon)."]}